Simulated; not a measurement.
{"step": "Ti(HCl)(NH2)Cl3* → Ti(NH2)Cl3* + HCl*", "face": "TiN(100)", "about": "Part of a network of reactions for the thermal atomic layer deposition of TiN on itself. The slab was cut from the crystal at rev-vdW-DF2's lattice (a = 4.230 Å), and is 6.4 Å thick, with its lowest 50% of atoms held and N and Ti outermost. In rev-vdW-DF2 it had the lowest surface energy of 6 endings with the film's own formula, of 6 low-index faces that aren't polar, each in its smallest cell. In rev-vdW-DF2's tests of this slab with Cl, CO and an adatom, a finer k-mesh than the energies' moved an energy of adsorption by up to 0.03 eV (1.4%), a wider cell (where the site was the same) by 0.010 eV (0.5%), and more held layers by 0.12 eV (6.2%), where the percentages are of those energies' mean size. Its low work function can bring the program's warning of density in the vacuum, but 7.5 Å more vacuum moved the energies of NH₃, NH₂ and Br by under 0.001 eV (0.1% of their binding). Vibrations are taken on a rigid slab, so by the reduced mass the stretch of a bond to one of its N, other than H's, can be a quarter or more too low.", "method": "Plane-wave PAW DFT in our DFT code. rev-vdW-DF2 made the structures and vibrations, from starts that learned potentials proposed, and r²SCAN+rVV10, optB88-vdW and RPBE are single points on those structures. optB88-vdW is close kin to rev-vdW-DF2, so their agreement shows little, and RPBE has no dispersion, so it binds large fragments too weakly. A star marks what is adsorbed. Each fragment is alone in its cell on a clean face, where a film that grows is crowded and rough. Energies are electronic, with no zero-point energy unless they say so. The slab is Ti48N48, with its lowest 48 atoms held, in a cell of 1.07 nm² by 25 Å, with a dipole correction. Its k-mesh is 2×2 shifted for structures and 3×3 for energies, which are extrapolated from a Gaussian smearing of 0.2 eV. Each energy had a search for lower electronic states. rev-vdW-DF2's also tested for a magnet, and the other methods have spin only where it found one. Wavenumbers are with the slab held still, so by the reduced mass the stretch of a bond to one of its atoms is too low, by up to about half where that atom is much the lighter. Reactants and products are each at their lowest found, and apart, from runs that aren't among those timed here. Atoms count as bonded within 1.22 times the sum of their covalent radii plus 0.1 Å, and hollows of different stacking aren't told apart.", "search": "The learned potential PET-MAD began 18 scans and 40 guesses with the bonds half made, and refined the lowest, which it also tried at 24 other places. Another learned potential climbed from 32 copies of the lowest tops. DFT tried 2 of the lowest paths, and a lower one may exist. Moves between sites and conformers are taken to be faster than the step. One calculator jumped between all these structures, which is the likely cause of any warning on its trajectory's energy.", "known_errors": ["Against 15 barriers of small molecules on Ru, Rh, Ir and NiAl, derived from measurements (three are those of functionals that match molecular beams, one of them RPBE), the mean absolute error was 0.41 eV (46% of the mean size) in rev-vdW-DF2, 0.50 (55%) in r²SCAN+rVV10, 0.35 (39%) in optB88-vdW and 0.16 (18%) in RPBE. On average rev-vdW-DF2 put the 7 from the gas 0.56 eV (77%) too low, the 5 splittings on the surface 0.29 eV (31%) too low and the 3 recombinations 0.28 eV (22%) too high. In rev-vdW-DF2, 29 differences between them of over 0.2 eV (0.87 on average) were 58% off, and 86% had the right sign. So rev-vdW-DF2 missed our pass mark (0.2 eV and 25%, with differences under 50% off and 85% right in sign). RPBE met it. Trends between faces are barely tested. No measured case had a halogen, a precursor or a large ligand, or was on Mo or a silicide.", "In all 26 whole reactions that were checked against tabulated enthalpies (of metal halides, carbonyls and RuO₄), all four methods put the way from the gaseous precursor to the film too far uphill, by a mean 1.6 to 1.9 eV a molecule (47% to 57% of the mean size). Their spread doesn't show this error, and how it's shared among the steps is unknown.", "A random 162 steps were searched again on PET-MAD alone, about three times as hard and from another seed. In rev-vdW-DF2 its top was over 0.1 eV lower (about 14% of a typical barrier) in 24, and that much higher in 11. Only 10 of the lower ones were converged saddles that lead to the products, and those were at most 0.5 eV lower.", "As a test of the program alone, VASP made r²SCAN+rVV10 single points on the same structures for 1099 steps of smaller fragments without spin. Its barriers differed from our DFT code's by a mean 0.004 eV (0.6% of their mean size), and by at most 0.03."], "outcome": "On the lowest proposed path DFT couldn't converge this step's saddle, so the barrier is only an estimate, which may be too high or too low. The top is no stationary point: DFT relaxed it with its reacting coordinates held where PET-MAD's path was highest, and with springs on any other bond within the adsorbate that was about to part. ", "in_rev-vdW-DF2": {"apart": {"Ti(HCl)(NH2)Cl3*": "Ti to 1 N and 4 Ti; Cl to 1 Ti (×3); N to 1 Ti", "Ti(NH2)Cl3*": "Ti to 1 N and 4 Ti; Cl to 1 Ti (×3); N to 1 Ti"}, "at_the_top": {"bonds_to_the_slab_Å": {"Ti1–N(s)": [1.94], "Ti1–Ti(s)": [2.95, 2.99, 3.0, 3.01], "Cl4–Ti(s)": [2.53], "Cl5–Ti(s)": [2.56], "Cl6–Ti(s)": [2.53], "N7–Ti(s)": [2.16]}, "own_bonds_Å": {"Cl2–H3": 1.3, "Ti1–Cl4": 2.4, "Ti1–Cl5": 2.4, "Ti1–Cl6": 2.37, "Ti1–N7": 2.06, "N7–H8": 1.02, "N7–H9": 1.02}, "bader_charge_e": -0.82, "bader_charges_e": {"Ti1": 1.75, "Cl2": -0.32, "H3": 0.29, "Cl4": -0.67, "Cl5": -0.67, "Cl6": -0.66, "N7": -1.25, "H8": 0.35, "H9": 0.36}, "work_function_eV": {"clean": 3.17, "with_it": 4.36}, "d_band_centre_of_the_bonded_atoms_when_clean_eV": 0.79, "largest_move_of_a_slab_atom_Å": 0.18, "wavenumbers_cm-1": "17i 29 61 81 94 98 150 162 172 178 185 220 244 259 273 289 332 335 375 514 524 668 691 1476 2712 3368 3449", "structure_Å": "Ti1 0.00 0.00 2.01; Cl2 1.75 -0.86 5.60; H3 1.31 -1.65 4.66; Cl4 -2.31 -0.47 2.50; Cl5 0.50 -2.30 2.52; Cl6 -0.40 2.29 2.50; N7 2.02 0.39 2.17; H8 2.59 -0.33 2.62; H9 2.25 1.28 2.62; Ti(s) -2.16 -0.44 -0.02; Ti(s) -0.44 2.14 -0.03; Ti(s) 2.13 0.42 0.01; Ti(s) 0.42 -2.16 -0.04; N(s) -0.02 -0.01 0.07"}}, "notes": ["HCl* has no energy, as it relaxed to Cl* + H*.", "In RPBE the top lies below the reactants or the products, so the barrier is only the rise to the higher of those."], "doubts": ["Some of these results are doubtful; see the notes after them."], "notes_on_the_results": {"doubts": ["No minimum was found for HCl on this face, so the barrier leaves out the products. With HCl as a gas they lie 0.24 eV above the reactants in rev-vdW-DF2, and 0.16 eV above this top, so freeing it takes at least that much more."]}, "run_times": ["a search for a fragment's poses with the learned potential PET-MAD (105 atoms): 686 s on 16 vCPUs (AMD EPYC).", "a search for a step's saddles with the learned potential PET-MAD (105 atoms): 1,434 s on 16 vCPUs (AMD EPYC).", "rev-vdW-DF2 search for a saddle and its ends in our DFT code, with the learned potential PET-MAD choosing the steps, 2 runs (105 atoms): 497 to 2,017 s each on 16 vCPUs (AMD EPYC).", "rev-vdW-DF2 relaxation of a slab in our DFT code (96 atoms): 72 s on 16 vCPUs (Intel Xeon).", "rev-vdW-DF2 single point on a slab in our DFT code, with a search for lower electronic states, 3 runs (96 to 105 atoms): 53 to 345 s each on 16 vCPUs (AMD EPYC, Intel Xeon).", "r²SCAN+rVV10 single point on a slab in our DFT code, with a search for lower electronic states, 2 runs (96 to 105 atoms): 141 to 198 s each on 16 vCPUs (AMD EPYC).", "optB88-vdW single point on a slab in our DFT code, with a search for lower electronic states, 2 runs (96 to 105 atoms): 53 to 174 s each on 16 vCPUs (AMD EPYC, Intel Xeon).", "RPBE single point on a slab in our DFT code, with a search for lower electronic states, 2 runs (96 to 105 atoms): 125 to 188 s each on 16 vCPUs (Intel Xeon).", "searches for saddles and their ends with a learned potential, and not DFT (105 atoms): 11 s on one shared H100.", "rev-vdW-DF2 force constants of an adsorbate by finite differences in our DFT code, 2 runs (105 atoms): 335 to 1,703 s each on 16 vCPUs (AMD EPYC, Intel Xeon)."]}